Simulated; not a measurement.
{"formula": "TmTl3", "space_group": "Pm-3m", "property": "electric field gradients and quadrupole couplings", "method": {"name": "r²SCAN", "program": "our DFT code", "known_error": "In our tests on 74 crystals, 83 quadrupole couplings of various elements lay typically 10% from the measured ones, and within 25% four times in five, though small ones can be far off."}, "notes": ["The gradients are for atoms at rest. Vzz is the tensor's principal value of largest size.", "Spin–orbit coupling is left out, which can move the gradients at and beside Tl. In our tests it moved some heavy elements' by next to nothing, and Bi's in Bi₂Se₃ by over half.", "We haven't compared a gradient at Tl with measurement, so the known error doesn't cover it.", "In our tests on five metals of lanthanides with 4f in the core, each relaxed in both codes, our DFT code's and VASP's gradients at atoms other than the lanthanide and Pt differed by up to a quarter, and small ones and their asymmetries by more.", "The remaining notes are on the crystal's structure and ground state.", "Tm is calculated as trivalent, with its 4f electrons held in the core, so their moment and levels are left out. Its PAW file is pslibrary's, regenerated with an added f projector that was set by agreement with VASP.", "The ground state's values with spin–orbit coupling are our DFT code's without it, plus the changes that VASP finds in r²SCAN, since our DFT code can't add it with our PAW files that hold 4f electrons in the core."], "structure": {"cell": {"a": 4.696}, "sites": [["Tm", "1a", 0, 0, 0], ["Tl", "3c", 0, 0.5, 0.5]], "relaxed_in": "r²SCAN", "starting_structure": "a measured one from the Crystallography Open Database"}, "values": {"sites": {"Tm": {"Vzz_1e21_V_per_m2": 0.0}, "Tl": {"Vzz_1e21_V_per_m2": 28.7, "asymmetry": 0.0, "Vzz_axis": "along ⟨100⟩"}}}, "ground_state": {"method": "r²SCAN", "program": "our DFT code", "energy_above_hull_meV_per_atom": 0, "magnetic_order_without_4f_moments": "none"}, "notes_on_the_results": {"notes": ["Among the atoms of Tl, Vzz lies along 3 different directions.", "By Löwdin's projections, Tl's p orbital along the axis of Vzz holds 0.50 electrons, and the two across it 0.70 each on average. These counts move charge from anions to cations, so they compare only between sites with like neighbours, and to about 0.03 electron. In our tests an imbalance of under 0.2 electron followed the gradient poorly."]}, "run_times": {"this_property": ["Our DFT code, r²SCAN single point with electric field gradients, 2 runs (4 atoms): 8 s (4,000 k-points) and 15 s (9,826 k-points) on 4 vCPUs (AMD EPYC).", "Our DFT code, r²SCAN single point (4 atoms, 2,048 k-points): 8 s on 4 vCPUs (AMD EPYC).", "Together these used 2.1 vCPU-minutes."]}}